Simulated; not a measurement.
{"material": "Fm-3m LaTe(100) on Pnma Cr₃C₂(100)", "family": "joints between two conductors", "design": {"substrate": "Cr3C2", "film": "LaTe", "fit": 1}, "method": "One abrupt interface between two stoichiometric slabs in vacuum, at 0 K, with the film strained to the substrate. Each crystal was relaxed beforehand in r²SCAN+rVV10 in VASP. The learned potential PET-MAD ranked its faces and endings, and with D3 chose the arrangement, and but for a ferromagnet set the film's thinning and inner displacements and each slab's far face, which DFT holds as they are. r²SCAN+rVV10 in our DFT code (PAW, 480 eV, dipole correction) relaxed up to 6 Å on each side of the interface, and the same atoms of each slab alone, for up to three pairs of endings. The values are those of the pair with the highest work of separation less what its two cuts cost in the potential.", "check_against_measurements": {"summary": "The works were compared with published values for 30 pairs. The 6 pairs of solid elements, whose values rest on estimated surface energies, were 0.27 J/m² off (root mean square), but the 24 of a metal on a carbide, nitride or boride, mostly measured as liquid drops and then raised by 28% (the median by which the solid metals' calculated surface energies exceed their liquids' measured surface tensions), were 1.3 J/m² too high on average, and their differences hardly beat predicting none (1.15 against 1.26 J/m²). The work functions of 41 faces, nearly all of elements, were 0.31 eV off, and 0.11 eV too low on average. Works between other compounds, and the distance, are unchecked. About a fifth of the library was added after this comparison: most of its magnets, ordered alloys and semimetals, every crystal of over 24 atoms, and those with Pr, Nd or a noble gas.", "properties": {"work of separation": {"bar": "missed, with an error in a change of 1.18 J/m², against a bar of 0.45 and 1.44 for predicting no change", "least_change_taken_as_resolved": "1.45 J/m²"}, "contact potential": {"bar": "missed, with an error in a change of 0.41 eV, against a bar of 0.30 and 0.82 for predicting no change", "least_change_taken_as_resolved": "0.45 eV"}}}, "known_limit": "Where a line on other endings gives only their values, their warnings weren't printed. Such an ending may have a field, charge in its bands, next to no gap or rearranged atoms, as about half of those in a test of junctions did.", "warnings": ["Nothing tests whether the two crystals would react, or whether this interface could be grown. Other faces, endings or oxygen contents can give very different values."], "substrate": {"formula": "Cr3C2", "space_group": "Pnma", "lattice_lengths_A": [5.432, 2.79, 11.383], "face": "(100)", "cells_in_the_ending": 1, "outer_planes_before_relaxing": "Cr₂, CrC at 0.7 Å, CrC at 1.2 Å, CrC at 1.6 Å", "bare_work_function_eV": 4.56}, "film": {"formula": "LaTe", "space_group": "Fm-3m", "lattice_lengths_A": [6.466, 6.466, 6.466], "face": "(100)", "cells_in_the_ending": 1, "outer_planes_before_relaxing": "LaTe, LaTe at 3.2 Å", "bare_work_function_eV": 2.99}, "fit": "8 cells of LaTe(100) on 5 of Cr₃C₂(100), with [010] along [02-1], in 158.8 Å² and 264 atoms; the film is strained by −1.6% and −3.5% in the plane and +0.8% along its normal", "values": {"work_of_separation_J_per_m2": 2.02, "shortest_distance_across_A": 2.31, "contact_potential_eV": -1.57}, "standard_errors": {"work_of_separation_J_per_m2": 0.06, "contact_potential_eV": 0.21, "shortest_distance_across_A": 0.13}, "definitions": {"work_of_separation_J_per_m2": "The energy to part the interface into two relaxed slabs, with the film still strained.", "shortest_distance_across_A": "The shortest distance between an atom of the substrate and one of the film.", "contact_potential_eV": "The film's work function less the substrate's, on the bare faces that join.", "standard_errors": "Rough allowances for tied endings, a field in a slab or charge in r²SCAN's bands. They aren't statistical, and leave out the method's own error."}, "search": ["the learned potential PET-MAD, with D3's dispersion, relaxed 30 placings of 3 pairs of endings, and has a work of separation of 1.94 J/m² for this one", "Cr₃C₂ ends, before relaxing and in one cell of its face, in Cr₂, CrC at 0.7 Å, CrC at 1.2 Å, CrC at 1.6 Å", "LaTe ends, before relaxing and in one cell of its face, in LaTe, LaTe at 3.2 Å"], "other_endings": ["in the same DFT with Cr₃C₂ ending in CrC, CrC at 0.6 Å, CrC at 1.0 Å, CrC at 1.5 Å, which ranks 0.01 J/m² behind: contact potential −1.65 eV and work of separation 2.01 J/m²", "in the same DFT with Cr₃C₂ ending in Cr, CrC at 0.6 Å, CrC at 1.1 Å, CrC at 1.5 Å, which ranks 0.07 J/m² behind: contact potential −1.14 eV and work of separation 1.90 J/m²", "another pair of endings ties with the first, in this ranking or in the potential's alone, so its values could have come first"], "bonding": "shortest distance across 2.31 Å (La–Cr, the film's atom first); contacts within 1.17 times their covalent radii and 0.7 Å of both atoms' shortest: La–Cr 10.1 per nm² at 2.31–3.56 Å, La–C 3.8 per nm² at 2.50–2.81 Å, Te–Cr 8.8 per nm² at 2.63–3.14 Å", "structure": {"cell_A": [[-5.58, 11.383, 0.0], [-13.949, 0.0, 0.0], [0.0, 0.0, 35.84]], "symbols": "C Cr Cr C C Cr Cr C Cr Cr C Cr Cr C C Cr Cr C Cr Cr C Cr Cr C C Cr Cr C Cr Cr C Cr Cr C C Cr Cr C Cr Cr C Cr Cr C C Cr Cr C Cr Cr C Cr Cr C C Cr Cr C Cr Cr C Cr Cr C C Cr Cr C Cr Cr C Cr Cr C C Cr Cr C Cr Cr C Cr Cr C C Cr Cr C Cr Cr C Cr Cr C C Cr Cr C Cr Cr C Cr Cr C C Cr Cr C Cr Cr C Cr Cr C C Cr Cr C Cr Cr C Cr Cr C C Cr Cr C Cr Cr C Cr Cr C C Cr Cr C Cr Cr C Cr Cr C C Cr Cr C Cr Cr C Cr Cr C C Cr Cr C Cr Cr C Cr Cr C C Cr Cr C Cr Cr C Cr Cr C C Cr Cr C Cr Cr C Cr Cr C C Cr Cr C Cr Cr C Cr Cr C C Cr Cr C Cr Cr La Te La Te La Te La Te La Te La Te La Te La Te La Te La Te La Te La Te La Te La Te La Te La Te La Te La Te La Te La Te La Te La Te La Te La Te La Te La Te La Te La Te La Te La Te La Te La Te", "substrate_atoms": 200, "positions_from_the_learned_potential_A": [[-10.46, 7.83, 6.93], [-9.07, 6.45, 6.78], [-10.46, 3.28, 7.22], [-10.46, 5.19, 7.4], [-9.08, 10.78, 7.53], [-9.07, 8.86, 7.78], [-10.46, 0.71, 7.94], [-9.07, 2.31, 8.04], [-9.07, 4.67, 8.71], [-10.46, 6.86, 8.8], [-10.46, 9.12, 9.36], [-9.07, 10.65, 9.48], [-10.46, 2.6, 9.68], [-10.46, 0.62, 9.98], [-9.07, 6.26, 10.18], [-9.07, 8.27, 10.48], [-10.46, 4.92, 10.77], [-9.07, 3.36, 10.88], [-9.07, 1.13, 11.37], [-10.46, 10.28, 11.54], [-10.46, 8.0, 12.04], [-9.06, 6.46, 12.21], [-10.46, 3.12, 12.45], [-10.46, 5.15, 12.79], [-9.07, 10.82, 12.84], [-9.06, 8.79, 13.18], [-10.46, 0.77, 13.41], [-9.07, 2.32, 13.61], [-9.06, 4.58, 14.12], [-10.46, 6.77, 14.37], [-10.45, 9.02, 14.8], [-9.04, 10.59, 14.85], [-10.45, 2.65, 15.15], [-10.47, 0.6, 15.44], [-9.05, 6.16, 15.58], [-9.03, 8.25, 15.88], [-10.39, 4.84, 16.23], [-9.06, 3.2, 16.48], [-9.09, 1.16, 16.7], [-10.43, 10.31, 16.68], [-7.67, 7.83, 6.93], [-6.28, 6.45, 6.78], [-7.67, 3.28, 7.22], [-7.67, 5.19, 7.4], [-6.29, 10.78, 7.53], [-6.28, 8.86, 7.78], [-7.67, 0.71, 7.94], [-6.28, 2.31, 8.04], [-6.28, 4.67, 8.71], [-7.67, 6.86, 8.8], [-7.67, 9.12, 9.36], [-6.28, 10.65, 9.48], [-7.67, 2.6, 9.68], [-7.67, 0.62, 9.98], [-6.28, 6.26, 10.18], [-6.28, 8.27, 10.48], [-7.67, 4.92, 10.77], [-6.28, 3.36, 10.88], [-6.28, 1.13, 11.37], [-7.67, 10.28, 11.54], [-7.67, 8.0, 12.03], [-6.26, 6.46, 12.23], [-7.67, 3.12, 12.46], [-7.67, 5.14, 12.79], [-6.27, 10.81, 12.85], [-6.27, 8.79, 13.18], [-7.69, 0.77, 13.41], [-6.29, 2.29, 13.58], [-6.28, 4.59, 14.18], [-7.64, 6.74, 14.37], [-7.68, 9.08, 14.78], [-6.28, 10.61, 14.87], [-7.68, 2.58, 15.15], [-7.68, 0.55, 15.47], [-6.29, 6.18, 15.8], [-6.31, 8.22, 15.75], [-7.72, 4.78, 16.2], [-6.29, 3.21, 16.42], [-6.24, 1.19, 16.65], [-7.69, 10.23, 16.84], [-4.88, 7.83, 6.93], [-3.49, 6.45, 6.78], [-4.88, 3.28, 7.22], [-4.88, 5.19, 7.4], [-17.45, 10.78, 7.53], [-17.44, 8.86, 7.78], [-4.88, 0.71, 7.94], [-3.49, 2.31, 8.04], [-3.49, 4.67, 8.71], [-4.88, 6.86, 8.8], [-4.88, 9.12, 9.36], [-17.44, 10.65, 9.48], [-4.88, 2.6, 9.68], [-4.88, 0.62, 9.98], [-3.49, 6.26, 10.18], [-17.44, 8.27, 10.48], [-4.88, 4.92, 10.77], [-3.49, 3.36, 10.88], [-3.49, 1.13, 11.37], [-18.83, 10.28, 11.54], [-4.88, 8.0, 12.03], [-3.49, 6.46, 12.24], [-4.9, 3.12, 12.44], [-4.89, 5.14, 12.8], [-17.43, 10.81, 12.85], [-17.44, 8.78, 13.22], [-4.89, 0.77, 13.38], [-3.49, 2.3, 13.55], [-3.5, 4.53, 14.11], [-4.87, 6.68, 14.46], [-4.86, 9.02, 14.79], [-17.42, 10.59, 14.88], [-4.93, 2.61, 15.1], [-4.9, 0.58, 15.38], [-3.5, 6.21, 15.84], [-17.46, 8.21, 15.95], [-4.84, 4.75, 16.29], [-3.47, 3.23, 16.32], [-3.48, 1.23, 16.53], [-18.88, 10.2, 16.67], [-16.04, 7.83, 6.93], [-14.65, 6.45, 6.78], [-2.09, 3.28, 7.22], [-16.04, 5.19, 7.4], [-14.66, 10.78, 7.53], [-14.65, 8.86, 7.78], [-2.09, 0.71, 7.94], [-14.65, 2.31, 8.04], [-14.65, 4.67, 8.71], [-16.04, 6.86, 8.8], [-16.04, 9.12, 9.36], [-14.65, 10.65, 9.48], [-2.09, 2.6, 9.68], [-2.09, 0.62, 9.98], [-14.65, 6.26, 10.18], [-14.65, 8.27, 10.48], [-16.04, 4.92, 10.77], [-14.65, 3.36, 10.88], [-0.7, 1.13, 11.37], [-16.04, 10.28, 11.54], [-16.04, 8.0, 12.04], [-14.65, 6.46, 12.24], [-2.09, 3.11, 12.43], [-16.04, 5.13, 12.79], [-14.65, 10.81, 12.86], [-14.66, 8.78, 13.21], [-2.08, 0.76, 13.4], [-14.63, 2.27, 13.53], [-14.63, 4.53, 14.11], [-16.05, 6.74, 14.45], [-16.05, 9.0, 14.86], [-14.66, 10.59, 14.89], [-2.08, 2.56, 15.07], [-2.04, 0.53, 15.48], [-14.67, 6.29, 15.84], [-14.65, 8.28, 15.96], [-16.07, 4.76, 16.04], [-14.62, 3.42, 16.09], [-0.7, 1.25, 16.72], [-16.11, 10.28, 16.79], [-13.25, 7.83, 6.93], [-11.86, 6.45, 6.78], [-13.25, 3.28, 7.22], [-13.25, 5.19, 7.4], [-11.87, 10.78, 7.53], [-11.86, 8.86, 7.78], [-13.25, 0.71, 7.94], [-11.86, 2.31, 8.04], [-11.86, 4.67, 8.71], [-13.25, 6.86, 8.8], [-13.25, 9.12, 9.36], [-11.86, 10.65, 9.48], [-13.25, 2.6, 9.68], [-13.25, 0.62, 9.98], [-11.86, 6.26, 10.18], [-11.86, 8.27, 10.48], [-13.25, 4.92, 10.77], [-11.86, 3.36, 10.88], [-11.86, 1.13, 11.37], [-13.25, 10.28, 11.54], [-13.26, 8.0, 12.04], [-11.87, 6.46, 12.23], [-13.24, 3.12, 12.44], [-13.25, 5.14, 12.79], [-11.86, 10.82, 12.84], [-11.86, 8.79, 13.19], [-13.24, 0.76, 13.42], [-11.84, 2.31, 13.6], [-11.86, 4.61, 14.16], [-13.29, 6.78, 14.43], [-13.26, 9.0, 14.8], [-11.88, 10.57, 14.84], [-13.18, 2.6, 15.14], [-13.24, 0.59, 15.49], [-11.83, 6.15, 15.63], [-11.83, 8.24, 15.88], [-13.27, 4.88, 16.18], [-11.86, 3.26, 16.48], [-11.85, 1.24, 16.72], [-13.15, 10.17, 16.73], [-7.66, 9.85, 28.59], [-18.82, 11.28, 29.06], [-18.82, 11.28, 25.69], [-7.66, 9.85, 25.49], [-7.7, 9.9, 22.45], [-18.81, 11.25, 22.52], [-13.38, 0.04, 19.36], [-7.76, 9.89, 19.42], [-11.84, 11.28, 28.59], [-3.47, 1.32, 29.06], [-3.48, 1.31, 25.69], [-11.84, 11.27, 25.49], [-11.87, 11.24, 22.26], [-3.53, 1.37, 22.34], [-3.59, 1.41, 19.01], [-11.89, 11.2, 18.92], [-10.45, 1.32, 28.59], [-7.66, 2.74, 29.06], [-7.66, 2.74, 25.69], [-10.45, 1.31, 25.49], [-10.4, 1.21, 22.26], [-7.65, 2.71, 22.23], [-7.57, 2.87, 18.71], [-10.36, 1.08, 19.01], [-14.63, 2.74, 28.59], [-11.84, 4.16, 29.06], [-11.85, 4.16, 25.69], [-14.63, 2.74, 25.49], [-14.64, 2.72, 22.36], [-11.8, 4.06, 22.34], [-11.82, 3.9, 18.94], [-14.78, 2.83, 19.15], [-4.87, 4.16, 28.59], [-16.03, 5.58, 29.06], [-16.03, 5.58, 25.69], [-4.87, 4.16, 25.49], [-4.91, 4.23, 22.36], [-16.04, 5.58, 22.29], [-16.02, 5.95, 18.32], [-4.8, 4.53, 19.18], [-9.05, 5.59, 28.59], [-6.26, 7.01, 29.06], [-6.27, 7.01, 25.69], [-9.05, 5.58, 25.49], [-9.05, 5.56, 22.31], [-6.29, 7.06, 22.26], [-6.35, 7.21, 18.35], [-9.07, 5.59, 18.97], [-13.24, 7.01, 28.59], [-10.45, 8.43, 29.06], [-10.45, 8.43, 25.69], [-13.24, 7.01, 25.49], [-13.21, 6.91, 22.4], [-10.45, 8.4, 22.33], [-10.46, 8.36, 18.92], [-13.14, 6.74, 19.27], [-17.42, 8.43, 28.59], [-14.63, 9.85, 29.06], [-14.64, 9.85, 25.69], [-17.42, 8.43, 25.49], [-17.43, 8.43, 22.18], [-14.61, 9.77, 22.47], [-14.55, 9.61, 19.26], [-17.51, 8.74, 18.66]], "relaxed_positions_A": [[-10.46, 7.83, 6.93], [-9.07, 6.45, 6.78], [-10.46, 3.28, 7.22], [-10.46, 5.19, 7.4], [-9.08, 10.78, 7.53], [-9.07, 8.86, 7.78], [-10.46, 0.71, 7.94], [-9.07, 2.31, 8.04], [-9.07, 4.67, 8.71], [-10.46, 6.86, 8.8], [-10.46, 9.12, 9.36], [-9.07, 10.65, 9.48], [-10.46, 2.6, 9.68], [-10.46, 0.62, 9.98], [-9.07, 6.26, 10.18], [-9.07, 8.27, 10.48], [-10.46, 4.92, 10.77], [-9.07, 3.36, 10.88], [-9.07, 1.13, 11.37], [-10.46, 10.28, 11.54], [-10.46, 8.01, 12.04], [-9.06, 6.46, 12.21], [-10.46, 3.1, 12.44], [-10.46, 5.14, 12.76], [-9.07, 10.82, 12.84], [-9.06, 8.81, 13.16], [-10.46, 0.79, 13.41], [-9.07, 2.36, 13.64], [-9.07, 4.56, 14.09], [-10.46, 6.74, 14.3], [-10.46, 8.98, 14.8], [-9.06, 10.56, 14.9], [-10.44, 2.65, 15.15], [-10.47, 0.61, 15.43], [-9.05, 6.09, 15.47], [-9.07, 8.15, 15.84], [-10.4, 4.82, 16.2], [-9.06, 3.19, 16.54], [-9.08, 1.16, 16.69], [-10.5, 10.24, 16.66], [-7.67, 7.83, 6.93], [-6.28, 6.45, 6.78], [-7.67, 3.28, 7.22], [-7.67, 5.19, 7.4], [-6.29, 10.78, 7.53], [-6.28, 8.86, 7.78], [-7.67, 0.71, 7.94], [-6.28, 2.31, 8.04], [-6.28, 4.67, 8.71], [-7.67, 6.86, 8.8], [-7.67, 9.12, 9.36], [-6.28, 10.65, 9.48], [-7.67, 2.6, 9.68], [-7.67, 0.62, 9.98], [-6.28, 6.26, 10.18], [-6.28, 8.27, 10.48], [-7.67, 4.92, 10.77], [-6.28, 3.36, 10.88], [-6.28, 1.13, 11.37], [-7.67, 10.28, 11.54], [-7.67, 8.0, 12.04], [-6.27, 6.46, 12.22], [-7.68, 3.11, 12.44], [-7.66, 5.13, 12.77], [-6.27, 10.83, 12.84], [-6.27, 8.82, 13.15], [-7.68, 0.78, 13.41], [-6.29, 2.32, 13.59], [-6.29, 4.59, 14.18], [-7.63, 6.72, 14.33], [-7.69, 9.02, 14.77], [-6.27, 10.6, 14.91], [-7.7, 2.6, 15.16], [-7.68, 0.59, 15.43], [-6.28, 6.15, 15.77], [-6.29, 8.19, 15.76], [-7.72, 4.78, 16.21], [-6.28, 3.19, 16.45], [-6.24, 1.18, 16.65], [-7.66, 10.16, 16.72], [-4.88, 7.83, 6.93], [-3.49, 6.45, 6.78], [-4.88, 3.28, 7.22], [-4.88, 5.19, 7.4], [-17.45, 10.78, 7.53], [-17.44, 8.86, 7.78], [-4.88, 0.71, 7.94], [-3.49, 2.31, 8.04], [-3.49, 4.67, 8.71], [-4.88, 6.86, 8.8], [-4.88, 9.12, 9.36], [-17.44, 10.65, 9.48], [-4.88, 2.6, 9.68], [-4.88, 0.62, 9.98], [-3.49, 6.26, 10.18], [-17.44, 8.27, 10.48], [-4.88, 4.92, 10.77], [-3.49, 3.36, 10.88], [-3.49, 1.13, 11.37], [-18.83, 10.28, 11.54], [-4.88, 8.01, 12.03], [-3.49, 6.47, 12.24], [-4.89, 3.12, 12.44], [-4.89, 5.13, 12.78], [-17.43, 10.84, 12.84], [-17.44, 8.82, 13.16], [-4.88, 0.76, 13.39], [-3.49, 2.3, 13.57], [-3.5, 4.58, 14.13], [-4.88, 6.67, 14.4], [-4.86, 8.99, 14.75], [-17.43, 10.59, 14.89], [-4.91, 2.61, 15.07], [-4.89, 0.6, 15.38], [-3.5, 6.12, 15.74], [-17.47, 8.18, 15.91], [-4.88, 4.73, 16.31], [-3.48, 3.17, 16.35], [-3.49, 1.17, 16.62], [-18.83, 10.17, 16.64], [-16.04, 7.83, 6.93], [-14.65, 6.45, 6.78], [-2.09, 3.28, 7.22], [-16.04, 5.19, 7.4], [-14.66, 10.78, 7.53], [-14.65, 8.86, 7.78], [-2.09, 0.71, 7.94], [-14.65, 2.31, 8.04], [-14.65, 4.67, 8.71], [-16.04, 6.86, 8.8], [-16.04, 9.12, 9.36], [-14.65, 10.65, 9.48], [-2.09, 2.6, 9.68], [-2.09, 0.62, 9.98], [-14.65, 6.26, 10.18], [-14.65, 8.27, 10.48], [-16.04, 4.92, 10.77], [-14.65, 3.36, 10.88], [-0.7, 1.13, 11.37], [-16.04, 10.28, 11.54], [-16.04, 8.01, 12.04], [-14.66, 6.46, 12.23], [-2.09, 3.12, 12.44], [-16.04, 5.13, 12.79], [-14.65, 10.84, 12.85], [-14.66, 8.81, 13.18], [-2.09, 0.75, 13.39], [-14.63, 2.26, 13.53], [-14.62, 4.59, 14.16], [-16.07, 6.71, 14.4], [-16.06, 8.99, 14.83], [-14.65, 10.59, 14.92], [-2.1, 2.56, 15.04], [-2.07, 0.56, 15.43], [-14.67, 6.19, 15.73], [-14.65, 8.2, 15.87], [-16.08, 4.67, 16.09], [-14.61, 3.36, 16.11], [-0.71, 1.25, 16.71], [-16.08, 10.2, 16.74], [-13.25, 7.83, 6.93], [-11.86, 6.45, 6.78], [-13.25, 3.28, 7.22], [-13.25, 5.19, 7.4], [-11.87, 10.78, 7.53], [-11.86, 8.86, 7.78], [-13.25, 0.71, 7.94], [-11.86, 2.31, 8.04], [-11.86, 4.67, 8.71], [-13.25, 6.86, 8.8], [-13.25, 9.12, 9.36], [-11.86, 10.65, 9.48], [-13.25, 2.6, 9.68], [-13.25, 0.62, 9.98], [-11.86, 6.26, 10.18], [-11.86, 8.27, 10.48], [-13.25, 4.92, 10.77], [-11.86, 3.36, 10.88], [-11.86, 1.13, 11.37], [-13.25, 10.28, 11.54], [-13.26, 8.01, 12.04], [-11.87, 6.46, 12.21], [-13.24, 3.11, 12.44], [-13.25, 5.13, 12.78], [-11.86, 10.84, 12.83], [-11.86, 8.81, 13.16], [-13.24, 0.77, 13.41], [-11.84, 2.35, 13.61], [-11.85, 4.58, 14.12], [-13.28, 6.74, 14.34], [-13.26, 8.99, 14.8], [-11.86, 10.57, 14.86], [-13.18, 2.58, 15.14], [-13.24, 0.6, 15.47], [-11.84, 6.1, 15.53], [-11.85, 8.17, 15.85], [-13.23, 4.88, 16.21], [-11.87, 3.24, 16.5], [-11.84, 1.2, 16.73], [-13.16, 10.2, 16.67], [-7.6, 9.81, 28.57], [-18.76, 11.23, 29.04], [-18.76, 11.23, 25.68], [-7.6, 9.8, 25.47], [-7.64, 9.84, 22.39], [-18.75, 11.21, 22.48], [-13.38, 0.08, 19.29], [-7.71, 9.88, 19.34], [-11.78, 11.23, 28.57], [-3.41, 1.27, 29.04], [-3.42, 1.27, 25.68], [-11.78, 11.23, 25.47], [-11.82, 11.2, 22.2], [-3.46, 1.32, 22.29], [-3.52, 1.41, 18.91], [-11.87, 11.23, 18.95], [-10.39, 1.27, 28.57], [-7.6, 2.69, 29.04], [-7.6, 2.69, 25.68], [-10.39, 1.27, 25.47], [-10.35, 1.18, 22.24], [-7.6, 2.7, 22.23], [-7.54, 2.87, 18.72], [-10.3, 0.96, 19.02], [-14.57, 2.69, 28.57], [-11.78, 4.11, 29.04], [-11.78, 4.11, 25.68], [-14.57, 2.69, 25.47], [-14.57, 2.69, 22.3], [-11.73, 4.04, 22.33], [-11.67, 3.79, 18.92], [-14.72, 2.9, 19.08], [-4.81, 4.12, 28.57], [-15.97, 5.54, 29.04], [-15.97, 5.54, 25.68], [-4.81, 4.11, 25.47], [-4.83, 4.18, 22.32], [-15.97, 5.54, 22.28], [-16.02, 6.06, 18.15], [-4.74, 4.51, 19.17], [-8.99, 5.54, 28.57], [-6.2, 6.96, 29.04], [-6.2, 6.96, 25.68], [-8.99, 5.54, 25.47], [-8.99, 5.55, 22.22], [-6.22, 7.02, 22.25], [-6.29, 7.18, 18.35], [-9.02, 5.63, 18.8], [-13.18, 6.96, 28.57], [-10.39, 8.38, 29.04], [-10.39, 8.38, 25.68], [-13.18, 6.96, 25.47], [-13.15, 6.88, 22.28], [-10.4, 8.37, 22.35], [-10.44, 8.4, 19.02], [-13.05, 6.62, 19.06], [-17.36, 8.38, 28.57], [-14.57, 9.81, 29.04], [-14.57, 9.8, 25.68], [-17.36, 8.38, 25.47], [-17.36, 8.39, 22.08], [-14.56, 9.72, 22.44], [-14.47, 9.47, 19.19], [-17.53, 8.76, 18.68]], "largest_force_eV_per_A": 0.073}, "run_times": ["structure search with the learned potential PET-MAD and D3 (264 atoms): 755 s on 16 vCPUs (AMD EPYC).", "r²SCAN+rVV10 relaxation of a slab in our DFT code, 7 runs (64 to 264 atoms): 91 to 2,912 s each on 16 vCPUs (AMD EPYC).", "r²SCAN+rVV10 single point of a slab in our DFT code, 3 runs (264 atoms): 932 to 1,730 s each on 60 vCPUs (AMD EPYC, Intel Xeon).", "r²SCAN+rVV10 single point of a slab in our DFT code, 4 runs (64 to 200 atoms): 148 to 354 s each on 16 vCPUs (AMD EPYC)."]}